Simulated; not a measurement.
{"formula": "Sc4NiPt2Zn", "space_group": "R-3m", "property": "Bader charges", "method": {"name": "r²SCAN, with Bader's analysis of the density", "program": "our DFT code", "known_error": "In our tests on over 100 crystals, our DFT code's and VASP's mean charges of an element differed by 0.01 e in the median, and by about 0.3 e at most, in perchlorates, where our DFT code's match a calculation with all the electrons."}, "notes": ["A Bader charge is not an oxidation state: in a salt it's usually smaller, and in an alloy it also counts how the atoms share the space.", "Our own script averages the atoms' charges, and gives any maximum of the density on a bond between two like atoms of a non-metal or metalloid to those atoms.", "Electrons between the atoms, as in an electride, count as an atom's unless the density has a maximum there.", "The values leave out spin–orbit coupling."], "structure": {"cell": {"a": 4.611, "c": 22.598}, "sites": [["Sc", "6c", 0, 0, 0.1216], ["Sc", "6c", 0, 0, 0.372], ["Ni", "3a", 0, 0, 0], ["Pt", "6c", 0, 0, 0.249], ["Zn", "3b", 0, 0, 0.5]], "relaxed_in": "r²SCAN", "starting_structure": "a calculated one from the Alexandria database"}, "values": {"mean_charges_e": {"Sc": 1.6, "Ni": -1.13, "Pt": -2.26, "Zn": -0.74}, "mean_basin_volumes_Å3": {"Sc": 10.6, "Ni": 19.4, "Pt": 28.7, "Zn": 19.3}}, "ground_state": {"method": "r²SCAN", "program": "our DFT code", "energy_above_hull_meV_per_atom": 11, "magnetic_order": "none"}, "run_times": {"this_property": ["Our DFT code, r²SCAN single point with Bader charges (8 atoms, 864 k-points): 21 s on 4 vCPUs (AMD EPYC)."]}}